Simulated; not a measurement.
{"formula": "K4Y3ThS8", "space_group": "R-3m", "property": "plasma frequency and Fermi velocity", "method": {"name": "r²SCAN+rVV10", "program": "The DFT code and BoltzTraP2 26.3.1", "known_error": "In our tests on 28 metals, its plasma frequencies missed the measured ones by 13% in the median and were mostly too high, most of all in the magnets Fe and FeSn, at 1.7 and 2.6 times the measured."}, "notes": ["BoltzTraP2 interpolated the bands from 65 irreducible k-points. The sums over the Fermi surface are at 300 K, without spin–orbit coupling. The plasma frequency is Drude's, unscreened. All electrons are taken to have one mean free path λ, which isn't calculated. Correlations that make electrons heavier are left out."], "values": {"plasma_frequency_eV": 1.99, "rms_fermi_velocity_1e5_m_per_s": 3.64, "resistivity_times_mean_free_path_1e-16_ohm_m2": 45.7, "lowest_plasma_frequency_eV": 1.71, "highest_plasma_frequency_eV": 2.12, "resistivity_times_mean_free_path_along_best_axis_1e-16_ohm_m2": 41.7, "resistivity_times_mean_free_path_along_worst_axis_1e-16_ohm_m2": 56.5}, "structure": {"cell": {"a": 8.088, "c": 21.84}, "sites": [["K", "3a", 0, 0, 0], ["K", "9e", 0.5, 0, 0], ["Y", "9d", 0.5, 0, 0.5], ["Th", "3b", 0, 0, 0.5], ["S", "6c", 0, 0, 0.2349], ["S", "18h", 0.165, 0.835, 0.097]], "relaxed_in": "r²SCAN+rVV10", "starting_structure": "a calculated one from the Alexandria database"}, "ground_state": {"method": "r²SCAN+rVV10", "program": "dft", "energy_above_hull_meV_per_atom": 25, "magnetic_order": "none"}, "notes_on_the_results": {"notes": ["The plasma frequency is 2.12 eV in the ab plane and 1.71 along c, with a root mean square of 1.99. On their own k-mesh, these sums have 0.30 states per eV and atom at the Fermi level.", "The resistivity times λ is 41.7 × 10⁻¹⁶ Ω m² in the ab plane and 56.5 along c, with a harmonic mean of 45.7.", "The remaining notes are on the crystal's structure and ground state.", "The ground state's Fermi level lies about 0.4 eV above a gap of about 2.7 eV, with 1 electron between them for every 16 atoms."]}, "run_times": {"this_property": ["r²SCAN+rVV10 single point with band energies, 3 runs (16 atoms, 5×5×5 k-mesh): from 11 s (bands at 32 k-points) to 34 s (bands at 320 k-points) on 16 vCPUs (Intel Xeon), summing to 60 s.", "BoltzTraP2, band interpolation and Boltzmann transport, 2 runs (16 atoms, 3 bands): 2 s (32 irreducible k-points) and 2 s (65 irreducible k-points) on 4 vCPUs (AMD EPYC).", "Together these used 16 vCPU-minutes."]}}